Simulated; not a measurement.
{"formula": "Ca2ScMgO", "space_group": "P4/mmm", "property": "plasma frequency and Fermi velocity", "method": {"name": "r²SCAN", "program": "The DFT code and BoltzTraP2 26.3.1", "known_error": "In our tests on 28 metals, its plasma frequencies missed the measured ones by 13% in the median and were mostly too high, most of all in the magnets Fe and FeSn, at 1.7 and 2.6 times the measured."}, "notes": ["BoltzTraP2 interpolated the bands from 180 irreducible k-points. The sums over the Fermi surface are at 300 K, without spin–orbit coupling. The plasma frequency is Drude's, unscreened. All electrons are taken to have one mean free path λ, which isn't calculated. Correlations that make electrons heavier are left out."], "structure": {"cell": {"a": 5.18, "c": 4.225}, "sites": [["Ca", "2e", 0, 0.5, 0.5], ["Sc", "1a", 0, 0, 0], ["Mg", "1c", 0.5, 0.5, 0], ["O", "1b", 0, 0, 0.5]], "relaxed_in": "r²SCAN", "starting_structure": "a calculated one from the Alexandria database"}, "values": {"plasma_frequency_eV": 2.79, "rms_fermi_velocity_1e5_m_per_s": 3.82, "resistivity_times_mean_free_path_1e-16_ohm_m2": 27.5, "lowest_plasma_frequency_eV": 2.25, "highest_plasma_frequency_eV": 3.64, "resistivity_times_mean_free_path_along_best_axis_1e-16_ohm_m2": 19.9, "resistivity_times_mean_free_path_along_worst_axis_1e-16_ohm_m2": 34.0}, "ground_state": {"method": "r²SCAN", "program": "dft", "energy_above_hull_meV_per_atom": 104, "magnetic_order": "none"}, "notes_on_the_results": {"notes": ["The plasma frequency is 2.25 eV in the ab plane and 3.64 along c, with a root mean square of 2.79. On their own k-mesh, these sums have 0.46 states per eV and atom at the Fermi level.", "The resistivity times λ is 34.0 × 10⁻¹⁶ Ω m² in the ab plane and 19.9 along c, with a harmonic mean of 27.5."]}, "run_times": {"this_property": ["r²SCAN single point with band energies, 3 runs (5 atoms, 384 k-points): from 11 s (bands at 80 k-points) to 25 s (bands at 320 k-points) on 4 vCPUs (Intel Xeon), summing to 49 s.", "BoltzTraP2, band interpolation and Boltzmann transport, 2 runs (5 atoms, 5 bands): 4 s (80 irreducible k-points) and 6 s (180 irreducible k-points) on 4 vCPUs (AMD EPYC).", "Together these used 3.9 vCPU-minutes."]}}